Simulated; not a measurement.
{"material": "amorphous SiO₂/largely crystalline HfO₂ with an oxide layer of 50% Gd and 50% Sc, at 3.6×10¹⁴ cations/cm²", "family": "thinner and thicker dipole layers between amorphous silica and largely crystalline hafnia", "design": {"dopant": "Gd", "codopant": "Sc", "share": 50, "cations": 4}, "added_cations_1e14_per_cm2": {"Gd": 1.81, "Sc": 1.81}, "method": "Learned potentials made this structure. NEP89 quenched the two films, and PET-MAD relaxed them, and then, with every mass set to 25 u, melted the middle of the stack at 5000 K, held it at 3200 K for 4.5 ps, cooled it to 1400 K in 9 ps and then to 100 K, and relaxed it. r²SCAN in VASP at 420 eV (PAW, Γ point, dipole correction) then relaxed it for up to 12 steps, towards 0.12 eV/Å. Atoms tagged 0 stayed where the potentials put them, and those tagged 2 moved as one body. A threshold shift is the vacuum step of a blank, which is the same stack with a layer of HfO₂, less this stack's. The learned potential is poor for open 4f shells, so it melted Y in place of Gd, and only the DFT relaxation tells the two apart. There Gd is trivalent, with its 4f electrons held in the core, so their levels are left out of the gap. Our DFT code has no PAW file of Eu, Gd or Yb with 4f in the core, so VASP calculated these cells. The undoped ones are our DFT code's. The blank's layer has as many cations as this one. What HSE06 adds to the blank is taken from a blank with eight. No cell was tested for whether bonds still join the silica to the hafnia.", "check_against_measurements": "At this dose the method failed its check. With La, Al and Y, mean shifts from the blank were 0.165 V off, where predicting no shift gives 0.166, though the three came out in the measured order. From the stack with no layer, which wasn't the check's zero, they were 0.05 V off. The measured values were interpolated or scaled from other doses, and the other elements and quantities are unchecked at this one. Measured with Gd alone, in other stacks: about −0.35 V from a cap of unknown dose, though +0.11 V without the gate's silicon overlayer (Caraveo-Frescas et al., Applied Physics Letters, 2012). Measured with Sc alone, in other stacks: −0.05 V for a whole film of its oxide, with fixed charge taken out (Adachi et al., ECS Transactions 11(4), 157, 2007).", "limits": "There is no silicon channel, gate metal or fixed charge, and the layer was put at the interface by hand. The potentials have no explicit long-range electrostatics. PET-MAD's energies favour large dipoles more than r²SCAN's do, so it probably exaggerates differences between layers. The slab's free faces can set its gap. The melt's height is fixed by an assumed volume for each oxide, which the added thickness mostly repeats.", "note": "This is one small glass. Its step scatters from glass to glass by 0.6 to 1.2 V, depending on the layer, so only the mean of many is a prediction. A state's shares are of its weight inside VASP's PAW spheres, and another division would give other shares.", "zero_of_the_shifts": "The blank only adds HfO₂ to HfO₂, which should shift nothing, yet its vacuum step lies 0.21 ± 0.05 V from that of the stack with no layer, for an unknown cause. So the zero of these shifts is unsure by about that much, and those from the blank were mostly more negative than the measured ones. This layer's mean shift is negative from the blank and positive from the stack with no layer, so the calculation doesn't show which way it moves a threshold.", "threshold_shift_of_all_cells_V": {"mean": -0.132, "standard_error": 0.083, "cells": 128, "mean_from_the_stack_with_no_layer": 0.081}, "r2SCAN": {"vacuum_step_hafnia_less_silica_eV": -1.412, "slab_gap_eV": 3.846, "highest_filled_state_shares": {"Si": 0.01, "O": 0.94, "Hf": 0.04, "Sc": 0.01, "Gd": 0.01}, "lowest_empty_state_shares": {"Si": 0.0, "O": 0.16, "Hf": 0.6, "Sc": 0.23, "Gd": 0.0}, "threshold_shift_V": -0.752, "largest_force_left_eV_per_angstrom": 0.283, "dopants": {"Gd": {"effective_coordination_number": 4.9, "oxygen_bond_angstrom": 2.278, "share_of_its_oxygens_on_Si": 0.55, "share_of_its_oxygens_on_Hf": 0.64}, "Sc": {"effective_coordination_number": 5.17, "oxygen_bond_angstrom": 2.092, "share_of_its_oxygens_on_Si": 0.4, "share_of_its_oxygens_on_Hf": 0.8}}, "Si_O_Si_bridges": 42, "oxygens_on_one_Si": 12, "O_O_bonds": 0}, "structure_from_the_learned_potentials": {"cell_angstrom": [10.5, 10.5, 27.0], "elements": "Si Si O O Si O Si O O O O O Si O O O Si O O O O Si O O Si O O O O O Si O O O O O O Si O O Si O O O Si O O O O O O Si O Si O O O Si O Si Si O Si Si Si Si Si O Si O Si O O O O Hf O Hf O O Hf O O Hf Hf Hf O Hf Hf O Hf O O O O O O O O Hf Hf O O O Hf Hf O Hf O O O O O Hf O O Hf Hf O O O Hf O O O O O Hf O O O Hf Hf O O O O Hf Hf Hf O O O O Sc O Gd Gd O O Sc O O O", "tags": "1110110010101001010011110011100110001110111001110010000001111010000001102221222211111211211112222121222122122211211222111121112111222122112121211111111111", "positions_angstrom": [[0.738, 0.325, 10.902], [9.604, 4.248, 11.354], [9.259, 7.74, 9.908], [8.092, 8.083, 7.565], [0.13, 2.581, 8.93], [8.523, 8.01, 12.467], [3.524, 4.917, 7.59], [3.116, 3.634, 6.646], [0.042, 9.625, 11.707], [4.098, 6.416, 5.098], [4.19, 3.195, 11.191], [0.769, 2.7, 5.669], [1.979, 1.611, 13.513], [2.774, 8.664, 6.068], [2.64, 6.227, 7.231], [7.701, 1.488, 9.473], [5.498, 5.743, 5.73], [10.497, 3.754, 10.08], [1.29, 6.825, 5.142], [4.812, 10.078, 5.662], [3.823, 8.348, 10.055], [4.294, 4.638, 10.41], [8.055, 4.44, 10.884], [3.983, 0.426, 10.669], [6.309, 0.128, 5.856], [5.06, 5.32, 7.237], [2.803, 8.144, 12.481], [3.909, 5.937, 11.3], [3.307, 4.575, 9.136], [6.863, 2.955, 7.3], [2.055, 2.389, 6.625], [5.193, 2.044, 9.084], [1.268, 0.628, 14.574], [10.346, 6.828, 7.484], [1.585, 2.335, 8.184], [8.13, 5.674, 8.578], [8.66, 1.175, 12.007], [4.697, 1.566, 14.932], [6.152, 1.421, 11.536], [6.619, 6.899, 5.674], [7.574, 0.775, 10.952], [10.401, 1.231, 9.82], [6.946, 6.953, 10.601], [3.594, 10.123, 8.097], [2.75, 7.057, 5.837], [8.743, 6.582, 15.211], [5.791, 4.794, 9.823], [7.393, 9.647, 10.675], [6.418, 1.572, 5.097], [9.166, 7.465, 5.243], [7.211, 10.414, 14.048], [3.431, 10.082, 6.491], [10.021, 4.987, 5.732], [7.791, 7.989, 5.957], [2.642, 0.963, 6.127], [6.151, 4.342, 5.123], [6.517, 0.387, 7.442], [3.057, 7.326, 11.087], [1.749, 10.027, 9.907], [3.308, 9.843, 9.65], [4.845, 1.794, 10.65], [9.66, 3.036, 7.652], [7.229, 5.47, 9.954], [9.029, 7.041, 8.404], [10.364, 6.546, 5.873], [6.956, 3.012, 5.666], [6.589, 1.735, 8.327], [8.534, 3.008, 5.27], [9.867, 3.431, 6.078], [9.591, 3.478, 12.789], [7.977, 8.167, 10.936], [7.341, 9.453, 5.404], [5.988, 7.303, 21.897], [8.38, 9.052, 19.889], [3.18, 0.302, 21.844], [5.888, 9.856, 17.366], [5.659, 2.052, 20.086], [9.797, 0.299, 20.375], [5.987, 0.303, 21.897], [3.131, 9.053, 19.887], [0.297, 7.666, 11.999], [5.004, 0.151, 15.639], [9.925, 0.509, 18.193], [3.047, 2.006, 17.861], [1.017, 5.369, 17.993], [7.132, 9.052, 21.474], [7.104, 0.704, 17.813], [8.604, 1.976, 17.759], [4.546, 7.302, 20.37], [1.546, 1.278, 11.989], [2.738, 8.869, 17.695], [4.712, 7.981, 17.923], [1.883, 3.173, 13.921], [5.659, 5.552, 20.085], [3.13, 2.053, 19.888], [0.738, 0.299, 21.9], [3.13, 5.556, 19.888], [3.68, 1.172, 13.678], [8.428, 3.803, 21.849], [8.442, 5.146, 16.85], [1.884, 5.549, 21.475], [5.987, 3.803, 21.898], [0.408, 9.051, 20.087], [2.005, 0.453, 17.259], [7.133, 5.552, 21.475], [1.883, 2.05, 21.475], [9.75, 3.896, 18.168], [7.132, 2.051, 21.475], [0.738, 3.8, 21.903], [3.179, 3.802, 21.843], [6.79, 8.437, 16.31], [2.114, 6.953, 17.91], [8.38, 2.053, 19.89], [5.511, 3.9, 16.559], [1.929, 3.628, 17.404], [3.18, 7.303, 21.846], [9.796, 7.3, 20.375], [4.547, 3.803, 20.371], [0.798, 5.385, 15.832], [7.268, 3.483, 17.382], [3.798, 2.512, 15.951], [5.11, 7.123, 16.04], [0.408, 5.55, 20.088], [4.142, 5.28, 15.701], [0.562, 7.109, 13.901], [9.843, 6.547, 17.669], [0.407, 2.05, 20.09], [7.676, 8.628, 14.387], [4.544, 3.519, 18.217], [0.854, 8.843, 16.92], [0.74, 7.3, 21.9], [1.884, 9.049, 21.474], [9.796, 3.8, 20.376], [6.471, 5.713, 16.677], [8.429, 7.302, 21.85], [8.429, 0.301, 21.848], [4.277, 0.255, 18.27], [10.482, 7.46, 15.794], [4.547, 0.304, 20.372], [0.176, 0.144, 16.248], [5.658, 9.053, 20.084], [9.485, 9.184, 15.272], [8.38, 5.554, 19.89], [8.733, 4.06, 15.225], [2.431, 4.217, 15.475], [5.627, 7.832, 14.176], [3.997, 9.244, 13.866], [8.164, 1.984, 13.95], [3.429, 8.401, 15.774], [5.966, 2.578, 14.828], [9.942, 5.108, 14.023], [9.216, 1.504, 15.868], [1.554, 7.006, 10.618], [10.059, 5.702, 11.953]]}, "structure_after_r2SCAN": {"cell_angstrom": [10.5, 10.5, 27.0], "elements": "Si Si O O Si O Si O O O O O Si O O O Si O O O O Si O O Si O O O O O Si O O O O O O Si O O Si O O O Si O O O O O O Si O Si O O O Si O Si Si O Si Si Si Si Si O Si O Si O O O O Hf O Hf O O Hf O O Hf Hf Hf O Hf Hf O Hf O O O O O O O O Hf Hf O O O Hf Hf O Hf O O O O O Hf O O Hf Hf O O O Hf O O O O O Hf O O O Hf Hf O O O O Hf Hf Hf O O O O Sc O Gd Gd O O Sc O O O", "tags": "1110110010101001010011110011100110001110111001110010000001111010000001102221222211111211211112222121222122122211211222111121112111222122112121211111111111", "positions_angstrom": [[0.715, 0.264, 10.783], [9.616, 4.228, 11.302], [9.282, 7.739, 9.886], [8.092, 8.083, 7.565], [0.121, 2.529, 8.898], [8.57, 7.957, 12.404], [3.524, 4.917, 7.59], [3.116, 3.634, 6.646], [0.052, 9.573, 11.627], [4.098, 6.416, 5.098], [4.195, 3.125, 11.182], [0.769, 2.7, 5.669], [1.988, 1.647, 13.272], [2.774, 8.664, 6.068], [2.64, 6.227, 7.231], [7.717, 1.481, 9.443], [5.498, 5.743, 5.73], [10.509, 3.659, 10.076], [1.29, 6.825, 5.142], [4.812, 10.078, 5.662], [3.858, 8.263, 9.998], [4.296, 4.57, 10.403], [8.061, 4.4, 10.845], [4.04, 0.309, 10.689], [6.309, 0.128, 5.856], [5.06, 5.32, 7.237], [2.752, 8.087, 12.377], [3.903, 5.864, 11.302], [3.313, 4.545, 9.129], [6.863, 2.955, 7.3], [2.055, 2.389, 6.625], [5.189, 1.992, 9.094], [1.267, 0.686, 14.335], [10.346, 6.828, 7.484], [1.585, 2.335, 8.184], [8.13, 5.674, 8.578], [8.757, 1.128, 11.875], [4.688, 1.638, 14.653], [6.196, 1.373, 11.519], [6.619, 6.899, 5.674], [7.61, 0.723, 10.89], [10.376, 1.113, 9.663], [6.955, 6.922, 10.582], [3.594, 10.123, 8.097], [2.75, 7.057, 5.837], [8.736, 6.639, 15.139], [5.791, 4.744, 9.822], [7.39, 9.604, 10.628], [6.418, 1.572, 5.097], [9.166, 7.465, 5.243], [7.147, 10.334, 13.811], [3.431, 10.082, 6.491], [10.021, 4.987, 5.732], [7.791, 7.989, 5.957], [2.642, 0.963, 6.127], [6.151, 4.342, 5.123], [6.517, 0.387, 7.442], [3.055, 7.24, 11.005], [1.771, 9.935, 9.86], [3.332, 9.766, 9.63], [4.856, 1.72, 10.66], [9.66, 3.036, 7.652], [7.224, 5.435, 9.935], [9.029, 7.041, 8.404], [10.364, 6.546, 5.873], [6.956, 3.012, 5.666], [6.589, 1.735, 8.327], [8.534, 3.008, 5.27], [9.867, 3.431, 6.078], [9.577, 3.482, 12.742], [7.993, 8.133, 10.898], [7.341, 9.453, 5.404], [5.96, 7.31, 21.551], [8.353, 9.058, 19.543], [3.153, 0.309, 21.498], [5.882, 9.916, 17.052], [5.632, 2.059, 19.74], [9.77, 0.306, 20.029], [5.96, 0.31, 21.551], [3.103, 9.06, 19.541], [0.353, 7.629, 11.898], [5.015, 0.234, 15.358], [9.885, 0.55, 17.887], [3.051, 2.027, 17.539], [1.073, 5.376, 17.737], [7.104, 9.058, 21.128], [7.094, 0.784, 17.384], [8.604, 2.052, 17.429], [4.518, 7.309, 20.024], [1.535, 1.3, 11.763], [2.766, 8.921, 17.361], [4.659, 7.946, 17.671], [1.901, 3.213, 13.653], [5.632, 5.558, 19.739], [3.102, 2.06, 19.542], [0.711, 0.306, 21.554], [3.102, 5.562, 19.542], [3.686, 1.238, 13.4], [8.401, 3.81, 21.503], [8.39, 5.238, 16.774], [1.856, 5.556, 21.129], [5.96, 3.81, 21.552], [0.381, 9.058, 19.741], [2.005, 0.498, 16.954], [7.105, 5.558, 21.129], [1.856, 2.057, 21.129], [9.759, 3.912, 17.888], [7.105, 2.058, 21.129], [0.71, 3.807, 21.557], [3.151, 3.809, 21.497], [6.756, 8.438, 16.105], [2.119, 6.959, 17.42], [8.352, 2.06, 19.544], [5.541, 3.943, 16.301], [1.934, 3.639, 17.146], [3.152, 7.31, 21.5], [9.768, 7.307, 20.029], [4.519, 3.81, 20.025], [0.724, 5.352, 15.64], [7.224, 3.55, 17.263], [3.786, 2.568, 15.663], [5.091, 7.121, 15.802], [0.38, 5.557, 19.742], [4.154, 5.304, 15.439], [0.557, 7.111, 13.796], [9.873, 6.611, 17.545], [0.38, 2.057, 19.744], [7.714, 8.593, 14.248], [4.526, 3.537, 17.913], [0.866, 8.922, 16.714], [0.712, 7.307, 21.554], [1.857, 9.056, 21.128], [9.768, 3.807, 20.03], [6.431, 5.757, 16.507], [8.402, 7.309, 21.504], [8.402, 0.308, 21.502], [4.264, 0.254, 17.947], [10.511, 7.482, 15.687], [4.52, 0.31, 20.026], [0.176, 0.18, 15.983], [5.631, 9.06, 19.738], [9.496, 9.192, 15.109], [8.352, 5.561, 19.544], [8.605, 4.13, 15.145], [2.431, 4.255, 15.205], [5.711, 7.751, 13.942], [4.216, 9.282, 13.513], [8.101, 1.992, 13.762], [3.531, 8.521, 15.474], [5.956, 2.654, 14.565], [9.851, 5.158, 13.952], [9.26, 1.558, 15.587], [1.569, 6.922, 10.493], [10.075, 5.694, 11.845]]}, "run_times": ["melt and quench of 2 cells with the learned potential PET-MAD, 64 runs (154 atoms): 2,725 to 5,747 s each on 4 vCPUs (AMD EPYC, Intel Xeon).", "r²SCAN relaxation in VASP, 128 runs (154 atoms): 889 to 4,118 s each on 16 vCPUs (AMD EPYC, Intel Xeon).", "HSE06 single point in VASP, 4 runs (154 atoms): 1,072 to 1,148 s each on 16 vCPUs (AMD EPYC, Intel Xeon)."]}